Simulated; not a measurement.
{"formula": "V5Mo2", "space_group": "C2/m", "property": "surface energy and work function", "of": {"face": "(0 0 1)", "terminations": ["half a plane of V, with V at 0.71 Å and Mo at 1.43 Å beneath it as cut", "half a plane of V, with Mo at 0.72 Å beneath it as cut"]}, "method": {"name": "r²SCAN on a slab", "program": "dft", "known_error": "In our r²SCAN tests, work functions were 0.2 eV too low on average and up to 0.7 (37 faces of 16 crystals), and five elements' mean surface energies within 21% of measurement; compounds' are untested."}, "notes": ["The surface stress is rough: in our test on one face of a metal, it went from 0.8 to 1.9 N/m with the mesh and the thickness.", "The cut leaves half of one plane on each side, and a face that ends in a whole plane can have very different values.", "The cut breaks 34.0 V–Mo (2.55 to 3.06 Å), 34.0 V–V (2.61 to 3.04 Å) and 5.2 Mo–Mo (2.69 Å) bonds per nm², for the two new faces together.", "The slab's two sides differ, so its energy and stress are their means, and any pair of numbers is in the order of the terminations.", "The slab is bare and stoichiometric. A learned potential (PET-OMat) chose its cut and starting positions, from which r²SCAN relaxed it, with its middle held. A reconstruction may have been missed, and no other thickness was tried."], "values": {"mean_surface_energy_J_per_m2": 3.16, "work_function_eV": [3.9, 3.85], "mean_tensile_surface_stress_averaged_over_directions_N_per_m": 2.3, "outer_atoms_move_out_from_slab_middle_A": [{"V": -0.34}, {"V": -0.36}]}, "structure": {"cell": {"a": 9.118, "b": 4.199, "c": 5.126, "beta": 97.94}, "sites": [["V", "2a", 0, 0, 0], ["V", "4i", 0.1474, 0, 0.5698], ["V", "4i", 0.289, 0, 0.1352], ["Mo", "4i", 0.4273, 0, 0.7111]], "relaxed_in": "r²SCAN", "starting_structure": "a guess, made by putting other elements into another crystal's structure, and relaxing or resizing it with learned potentials", "slab": {"atoms": 42, "thickness_A": 15.2, "surface_cell": {"a": 5.02, "b": 7.78, "gamma": 101.2}}}, "ground_state": {"method": "r²SCAN", "program": "dft", "energy_above_hull_meV_per_atom": 4, "magnetic_order": "none"}, "notes_on_the_results": {"notes": ["Another cut of this face gives 3.17 J/m², as the mean of its two sides.", "Another cut of this face gives 3.16 J/m², as the mean of its two sides.", "Another cut of this face gives 3.2 J/m²."]}, "run_times": {"this_property": ["The learned potential PET-OMat, first guess at the structure, which DFT may not use (7 atoms): 11 s on 4 vCPUs (AMD EPYC).", "The learned potential PET-OMat, screening and relaxations of candidate slabs, 4 runs (at most 112 atoms): from 35 s (1 face) to 2.5 min (16 faces) on 16 vCPUs (AMD EPYC), summing to 4.4 min.", "r²SCAN relaxation in a fixed cell, 7 runs (cell with vacuum): from 54 s (21 atoms, 72 k-points, 6 steps) to 7.0 min (42 atoms, 40 k-points, 10 steps) on 16 vCPUs (Intel Xeon), summing to 20 min.", "r²SCAN single point, 12 runs: from 28 s (7 atoms, 13×13×13 k-mesh) to 3.0 min (42 atoms, 77 k-points, cell with vacuum) on 16 vCPUs, summing to 17 min.", "Together these used 11 vCPU-hours.", "These runs were for 7 cuts of its faces together."]}}